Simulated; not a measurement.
{"formula": "Cr3Ir", "space_group": "Pm-3n", "property": "sound speeds, the Debye temperature, and rough estimates of the thermal conductivity", "method": {"name": "Christoffel's equation for sound, starting from the crystal as relaxed in LDA", "program": "dft", "run_in": "LDA", "by_quantity": ["Debye temperature, longitudinal speed of sound, transverse speed of sound: LDA, from the elastic constants"], "in_general": "The elastic constants, from strained cells in the ground state's own method, give the speeds and the Debye temperature. Cahill's model gives the conductivity of a glass, and Slack's formula a rough one for the crystal, with no scattering calculated and the anharmonicity guessed from Poisson's ratio. In our test on 51 measured crystals, with r²SCAN's elastic constants, Slack's was typically off by a factor of 2.6, either way. The ground state's own program gives the stresses. Our own scripts fit the elastic constants to them, and apply the published formulas."}, "structure": {"cell": {"a": 4.557}, "sites": [["Cr", "6c", 0.25, 0, 0.5], ["Ir", "2a", 0, 0, 0]], "relaxed_in": "LDA", "starting_structure": "a measured one from the Crystallography Open Database"}, "values": {"longitudinal_sound_speed_of_a_polycrystal_in_km/s": 6.27, "shear_sound_speed_of_a_polycrystal_in_km/s": 3.12, "Debye_mean_of_the_sound_speeds_in_km/s": 3.49, "highest_sound_speed_in_any_direction_in_km/s": 6.55, "lowest_sound_speed_in_any_direction_in_km/s": 2.88, "acoustic_impedance_of_a_polycrystal_in_MRayl": 76.7, "Debye_temperature_from_the_elastic_constants_in_K": 456, "least_lattice_thermal_conductivity_at_300_K_by_Cahill's_model_in_W/(m_K)": 1.13, "lattice_thermal_conductivity_at_300_K_by_Slack's_formula_in_W/(m_K)": null}, "notes_on_the_results": {"notes": ["Sound, from the elastic constants by the DFT code's LDA: in a polycrystal 6.27 km/s lengthwise and 3.12 in shear, from a bulk modulus of 322 GPa, a shear modulus of 119 GPa and a density of 12.22 g/cm³. Its acoustic impedance is 76.7 MRayl.", "The three waves' speeds in km/s are 6.55, 2.88 and 2.88 along a. Over all directions they range from 2.88 to 6.55.", "Debye temperature: 456 K, from a mean speed of 3.49 km/s, which is over the single crystal's directions and weights the slowest waves most.", "Cahill's model gives 1.13 W/(m K) at 300 K for the conductivity that its lattice would have as a glass, which is roughly the least that it could have.", "In LDA it is a metal, whose electrons carry and scatter heat, so Slack's estimate is left out."]}, "run_times": {"this_calculation": ["LDA relaxation in a fixed cell for the elastic constants, 2 runs (8 atoms, 15×15×15 k-mesh): 71 s (5 steps) and 71 s (4 steps) on 16 vCPUs (Intel Xeon)."]}}